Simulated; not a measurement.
{"formula": "CuHg2GaSe4", "space_group": "I-42m", "property": "surface energy and work function", "of": {"face": "(0 0 1)", "termination": "half a plane of Hg, with 2 Se at 1.69 Å beneath it as cut"}, "method": {"name": "r²SCAN+rVV10 on a slab", "program": "dft", "known_error": "In our r²SCAN tests, work functions were 0.2 eV too low on average and up to 0.7 (37 faces of 16 crystals), and five elements' mean surface energies within 21% of measurement; compounds' are untested."}, "notes": ["The surface stress is rough: in our test on one face of a metal, it went from 0.8 to 1.9 N/m with the mesh and the thickness.", "The cut leaves half of one plane on each side, and a face that ends in a whole plane can have very different values.", "The cut breaks 11.9 Hg–Se (2.65 Å) bonds per nm², for the two new faces together.", "The slab is bare and stoichiometric. A learned potential (PET-OMat) chose its cut and starting positions, from which r²SCAN+rVV10 relaxed it. A reconstruction may have been missed, and no other thickness was tried.", "The values leave out spin–orbit coupling.", "The remaining notes are on the crystal's structure and ground state.", "r²SCAN+rVV10 puts Cu's and Ag's filled d levels too high, so such a compound's gap is typically 0.6 to 1.1 eV too narrow, and can close."], "caution": "Some of these results are doubtful; see the notes after them.", "structure": {"cell": {"a": 5.789, "c": 11.952}, "sites": [["Cu", "2a", 0, 0, 0], ["Hg", "4d", 0, 0.5, 0.25], ["Ga", "2b", 0, 0, 0.5], ["Se", "8i", 0.2486, 0.2486, 0.1085]], "relaxed_in": "r²SCAN+rVV10", "starting_structure": "a calculated one, made by putting other elements into a structure from the Materials Project or the Crystallography Open Database and relaxing it with the learned potential PET-OMat", "slab": {"atoms": 24, "thickness_A": 17.9, "surface_cell": {"a": 5.79, "b": 5.79, "gamma": 90.0}}}, "values": {"surface_energy_J_per_m2": 0.35, "work_function_eV": null, "tensile_surface_stress_averaged_over_directions_N_per_m": 0.3, "outer_atoms_move_out_from_slab_middle_A": {"Hg": -1.28}}, "ground_state": {"method": "r²SCAN+rVV10", "program": "dft", "energy_above_hull_meV_per_atom": 24, "magnetic_order": "none"}, "notes_on_the_results": {"notes": ["The crystal has next to no gap, but the slab has one of 0.69 eV, and its Fermi level is taken at the middle of that. So its levels are unreliable, and aren't given as values.", "Relaxing moves Hg atoms by up to 1.3 Å, so the values are of a face that has rearranged, and may no longer end as it was cut.", "The atoms of so soft a crystal can stay where the learned potential left them, with forces under the limit, so the outer atoms' moves are unsure."]}, "run_times": {"this_property": ["The learned potential PET-OMat, first guess at the structure, which DFT may not use (8 atoms): 10 s on 4 vCPUs (Intel Xeon).", "The learned potential PET-OMat, screening and relaxations of candidate slabs, 3 runs (at most 112 atoms): from 24 s (1 face) to 5.1 min (13 faces) on 16 vCPUs, summing to 6.6 min.", "r²SCAN+rVV10 relaxation in a fixed cell (24 atoms, 49 k-points, cell with vacuum, 4 steps): 43 s on 16 vCPUs (AMD EPYC).", "r²SCAN+rVV10 single point, 3 runs: from 2.0 min (8 atoms, 1,024 k-points) to 2.4 min (8 atoms, 1,100 k-points) on 4 vCPUs (Intel Xeon), summing to 6.7 min.", "r²SCAN+rVV10 single point (16 atoms, 650 k-points): 81 s on 16 vCPUs (AMD EPYC).", "r²SCAN+rVV10 single point with band energies (24 atoms, 100 k-points, bands at 28 k-points, cell with vacuum): 89 s on 16 vCPUs (AMD EPYC).", "r²SCAN+rVV10 relaxation in a fixed cell, 3 runs (cell with vacuum): from 78 s (24 atoms, 25 k-points, 6 steps) to 4.7 min (48 atoms, 21 k-points, 7 steps) on 16 vCPUs (Intel Xeon), summing to 7.8 min.", "r²SCAN+rVV10 single point, 3 runs (cell with vacuum): from 84 s (24 atoms, 64 k-points) to 4.7 min (48 atoms, 50 k-points) on 16 vCPUs (Intel Xeon), summing to 8.0 min.", "r²SCAN+rVV10 single point with band energies, 3 runs (cell with vacuum): from 1.8 min (24 atoms, 64 k-points, bands at 20 k-points) to 6.4 min (48 atoms, 50 k-points, bands at 18 k-points) on 16 vCPUs (Intel Xeon), summing to 10 min.", "Together these used 10 vCPU-hours.", "These runs were for 4 cuts of its faces together."]}}